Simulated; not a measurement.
{"material": "amorphous C₄₃H₂₆B₂₃Si₈ at 2.093 g/cm³", "nominal_atomic_percent": {"B": 23.0, "C": 43.0, "H": 26.0, "Si": 8.0}, "how_its_cells_were_made": "Learned potentials (NEPs) cooled 6 melts of about 122 atoms (starting temperature 3500 to 4000 K) at 7.9 to 30 K/ps, at the stated density. Of several coolings of each, the amorphous one of lowest energy was annealed by the learned potential PET-MAD. The amorphous ones were 6 from the NEP fitted to PBEsol. VASP, in r²SCAN+rVV10 without spin, then relaxed each glass's atoms at 0 K. Springs hindered gas molecules from forming while it was hot. The density is an input. So fast a quench leaves far more dangling bonds than a real film has, and the composition may really crystallise or unmix.", "cells": 6, "density": {"method": "It's an input.", "g_per_cm3": 2.09}, "pressure": {"method": "The static pressure at that density, in r²SCAN+rVV10 by our DFT code.", "known_error": "It was within 1.5 GPa of VASP's in 19 films. It depends on the quench, and isn't a prediction of a deposited film's stress.", "gpa": 2.8}, "thermal_conductivity": {"method": "Calculated by the harmonic theory of Allen and Feldman, in r²SCAN+rVV10 without spin, by our plane-wave PAW DFT code. That relaxed each cell's atoms again at its volume, to 0.003 eV/Å, and found its force constants by perturbation theory, at 500 eV and the k-point (¼, ¼, ¼). They were interpolated to 4×4×4 wavevectors, with the long-ranged forces of the Born charges. Those forces are left out in cells 3 and 5, where the filled and empty levels at that k-point, which may be a defect's, lie within 0.5 eV, and the levels there are smeared by 0.05 eV. A mode's diffusivity sums its couplings to the others by the heat flux, and we gave that sum's delta function a Gaussian's standard deviation of 2.1 to 2.2 meV, which is four spacings of the lower half of the modes. The modes have Bose–Einstein statistics, and the structure is frozen at every temperature. Anharmonicity, the long free paths of sound waves, any electrons' heat and a film's interfaces are left out.", "known_error": "It failed its check, and can read far too low. For 17 films of silicon nitride, silicon and carbon at room temperature, it gave a median 0.7 of the measured value, and 0.4 to 1.0 for eight in ten. It told them apart no better than one constant does. Hydrogenated silicon came out at a third of the measured value, and a bulk diamond-like carbon at under a tenth. Three carbon films read 0.8 to 1.5 at room temperature, and 0.4 to 0.9 at 100 K.", "numerical_tests": "In tests on ten networks' cells, more k-points moved the value at 300 K by 1% or less, and the Born charges' forces by up to 3%. Twice the atoms raised silicon's by 11%. VASP's force constants, with our own sum, agreed within about 1% in one cell.", "cautions": ["Some of these results are doubtful; see the notes after them."], "at_300_k_w_per_m_k": 1.02, "its_standard_error_over_the_cells": 0.007, "by_cell_at_300_k_w_per_m_k": {"1": 1.0, "2": 1.03, "3": 1.01, "4": 1.01, "5": 1.01, "6": 1.05}, "thermal_diffusivity_at_300_k_mm2_per_s": 0.502, "by_temperature_w_per_m_k": {"100 K": 0.357, "150 K": 0.574, "200 K": 0.756, "250 K": 0.902, "300 K": 1.02, "400 K": 1.18, "500 K": 1.28, "600 K": 1.34}, "notes_on_the_results": {"cautions": ["In every cell, halving or doubling the Gaussian changes the value at 100 K by 15 to 21%."]}}, "minimum_thermal_conductivity": {"method": "Cahill and Pohl's formula, for comparison, with the speeds of sound from Voigt's averages of VASP's r²SCAN+rVV10 elastic constants. For those a learned potential proposed how the ions follow a strain.", "known_error": "For 17 films, the value at 300 K was a median 0.75 of the measured one, and 0.55 to 1.5 for eight in ten. It told them apart no better than one constant does.", "longitudinal_and_transverse_speeds_km_per_s": [9.64, 5.55], "at_300_k_w_per_m_k": 1.8, "at_high_temperature_w_per_m_k": 2.9}, "thermodynamics": {"method": "Our harmonic sums over the same r²SCAN+rVV10 modes of our DFT code, at constant volume.", "known_error": "They weren't checked against measurements. They leave out anharmonicity, expansion, the glass transition and the configurational entropy.", "heat_capacity_j_per_g_k": {"100 K": 0.189, "150 K": 0.376, "200 K": 0.578, "250 K": 0.779, "300 K": 0.967, "400 K": 1.28, "500 K": 1.52, "600 K": 1.69}, "vibrational_entropy_at_300_k_j_per_k_and_mole_of_atoms": 6.54, "zero_point_energy_mev_per_atom": 175.0}, "vibrations": {"method": "Our sums over the same harmonic r²SCAN+rVV10 modes and Allen–Feldman diffusivities of our DFT code, with the cells pooled. A participation ratio is 1 where all atoms share a mode's energy equally.", "known_error": "They weren't checked against measurements. In four cells of various glasses, VASP's wavenumbers agreed within about 5 cm⁻¹ (root mean square). So small a cell describes the lowest band poorly, and overstates a localised mode's participation ratio.", "columns": ["per cent of the modes", "their mean diffusivity in mm²/s", "per cent of the conductivity at 300 K", "their mean participation ratio at Γ", "per cent of the infrared intensity at Γ, by the Born charges of cells 1, 2, 4 and 6"], "by_wavenumber_per_cm": {"0 to 200": [4.7, 1.181, 27.1, 0.3, 1.0], "200 to 400": [13.8, 0.633, 37.1, 0.36, 4.2], "400 to 600": [15.1, 0.436, 21.1, 0.37, 8.0], "600 to 800": [16.2, 0.283, 10.0, 0.34, 15.1], "800 to 1000": [15.7, 0.158, 3.3, 0.27, 18.7], "1000 to 1200": [15.1, 0.106, 1.2, 0.2, 26.5], "1200 to 1400": [8.2, 0.042, 0.2, 0.08, 15.5], "1400 to 1600": [2.4, 0.008, 0.0, 0.03, 3.9], "1600 to 1800": [0.4, 0.0, 0.0, 0.01, 0.6], "1800 to 2000": [0.1, 0.0, 0.0, 0.01, 0.1], "2000 to 2200": [0.5, 0.001, 0.0, 0.01, 1.1], "2200 to 2400": [0.2, 0.0, 0.0, 0.01, 0.7], "2400 to 2600": [0.4, 0.001, 0.0, 0.01, 1.4], "2600 to 2800": [0.3, 0.0, 0.0, 0.01, 0.4], "2800 to 3000": [2.7, 0.001, 0.0, 0.01, 1.5], "3000 to 3200": [4.2, 0.002, 0.0, 0.01, 1.2], "3200 to 3400": [0.2, 0.0, 0.0, 0.01, 0.1]}}, "dielectric_response": {"method": "Perturbation theory in r²SCAN+rVV10 by our DFT code, on a shifted 2×2×2 mesh, with the ions' part from the harmonic modes at Γ. One soft mode can dominate that part in a cell, so these are medians over cells 1, 2, 4 and 6.", "known_error": "These weren't checked against measurements, and defect levels in a quenched cell's gap can inflate them. In 16 cells the electronic constant was a median 7% above that of a method in VASP, and the static one 11%.", "electronic_dielectric_constant": 7.39, "static_dielectric_constant": 10.5, "mean_born_charges_e": {"B": 1.33, "C": -1.11, "H": -0.08, "Si": 2.39}}, "run_times": ["r²SCAN+rVV10 relaxation, perturbation theory with a field and Allen–Feldman sums in our DFT code, 4 runs (121 to 123 atoms): 610 to 639 s each on 16 vCPUs (AMD EPYC).", "r²SCAN+rVV10 relaxation, perturbation theory and Allen–Feldman sums in our DFT code, 2 runs (122 to 123 atoms): 499 to 506 s each on 16 vCPUs (AMD EPYC)."]}